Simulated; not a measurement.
{"step": "SiHF3* → SiHF2* + F*", "face": "Mo(321)", "about": "Part of a network of reactions for the thermal atomic layer deposition of Mo on itself. The slab was cut from the crystal at rev-vdW-DF2's lattice (a = 3.149 Å), and is 8.2 Å thick, with its lowest 45% of atoms held. It has narrow (110) terraces, between close-packed steps. In rev-vdW-DF2's tests of this slab with Cl, CO and an adatom, a finer k-mesh than the energies' moved an energy of adsorption by up to 0.02 eV (0.9%), a wider cell (where the site was the same) by 0.010 eV (0.5%), and more held layers by 0.007 eV (0.4%), where the percentages are of those energies' mean size.", "method": "Plane-wave PAW DFT in our DFT code. rev-vdW-DF2 made the structures and vibrations, from starts that learned potentials proposed, and r²SCAN+rVV10, optB88-vdW and RPBE are single points on those structures. optB88-vdW is close kin to rev-vdW-DF2, so their agreement shows little, and RPBE has no dispersion, so it binds large fragments too weakly. A star marks what is adsorbed. Each fragment is alone in its cell on a clean face, where a film that grows is crowded and rough. Energies are electronic, with no zero-point energy unless they say so. The slab is Mo66, with its lowest 30 atoms held, in a cell of 1.11 nm² by 27.5 Å, with a dipole correction. Its k-mesh is 2×2 shifted for structures and 3×3 for energies, which are extrapolated from a Gaussian smearing of 0.2 eV. Each energy had a search for lower electronic states. rev-vdW-DF2's also tested for a magnet, and the other methods have spin only where it found one. Reactants and products are each at their lowest found, and apart, from runs that aren't among those timed here. For a metal complex that any cycle doses, a whole silane, H2, O2, O3 and N2O, that is only among the forms in which it lands from the gas.", "search": "The learned potential PET-MAD began 36 scans and 80 guesses with the bonds half made, and refined the lowest. Another learned potential climbed from 32 copies of the lowest tops.", "known_errors": ["Against 9 binding energies of H, O and small molecules on Ru, Rh and Ir, derived from measurements, the mean absolute error was 0.33 eV (29% of the mean size) in rev-vdW-DF2, 0.49 (43%) in r²SCAN+rVV10, 0.33 (29%) in optB88-vdW and 0.29 (25%) in RPBE. In rev-vdW-DF2, all of them were too strong. RPBE's error is mostly that of NH₃ and two alkanes, which it binds too weakly or not at all. In rev-vdW-DF2, 7 differences between them of over 0.2 eV (0.61 on average) were 25% off, and 100% had the right sign. So rev-vdW-DF2 missed our pass mark (0.2 eV and 25%, with differences under 50% off and 85% right in sign). Trends between faces are barely tested. No measured case had a halogen, a precursor or a large ligand, or was on Mo or a compound.", "A random 162 steps were searched again on PET-MAD alone, about three times as hard and from another seed. In rev-vdW-DF2 its top was over 0.1 eV lower (about 14% of a typical barrier) in 24, and that much higher in 11. Only 10 of the lower ones were converged saddles that lead to the products, and those were at most 0.5 eV lower.", "As a test of the program alone, VASP made r²SCAN+rVV10 single points on the same structures for 1099 steps of smaller fragments without spin. Its barriers differed from our DFT code's by a mean 0.004 eV (0.6% of their mean size), and by at most 0.03."], "outcome": "Its barrier is unknown, which doesn't show that the step is slow. DFT converged no saddle on the lowest proposed path, and gave no sound estimate of its top.", "reaction_energy_eV": {"rev-vdW-DF2": -2.2, "r²SCAN+rVV10": -2.42, "optB88-vdW": -2.04, "RPBE": -1.96, "range": "0.46 eV, 21% of their mean size (0.38 eV without RPBE)", "signs": "agree"}, "notes": ["SiHF3* is taken as it lands from the gas, with no full bond from its Si to the slab. A form with one may be much lower, and may be the one in which it lands on another face."], "run_times": ["a search for a fragment's poses with the learned potential PET-MAD (71 atoms): 682 s on 16 vCPUs (Intel Xeon).", "a search for a step's saddles with the learned potential PET-MAD (71 atoms): 1,919 s on 16 vCPUs (AMD EPYC).", "rev-vdW-DF2 search for a saddle and its ends in our DFT code, with the learned potential PET-MAD choosing the steps (71 atoms): 3,239 s on 16 vCPUs (AMD EPYC).", "rev-vdW-DF2 relaxation of a slab in our DFT code (66 atoms): 29 s on 16 vCPUs (AMD EPYC).", "rev-vdW-DF2 single point on a slab in our DFT code, with a search for lower electronic states, 2 runs (66 atoms): 27 to 326 s each on 16 vCPUs (AMD EPYC).", "r²SCAN+rVV10 single point on a slab in our DFT code, with a search for lower electronic states (66 atoms): 185 s on 16 vCPUs (AMD EPYC).", "optB88-vdW single point on a slab in our DFT code, with a search for lower electronic states (66 atoms): 40 s on 16 vCPUs (AMD EPYC).", "RPBE single point on a slab in our DFT code, with a search for lower electronic states (66 atoms): 35 s on 16 vCPUs (AMD EPYC).", "searches for saddles and their ends with a learned potential, and not DFT (71 atoms): 23 s on one shared H100.", "rev-vdW-DF2 relaxation of a held top in our DFT code, with the learned potential PET-MAD choosing the steps (71 atoms): 115 s on 16 vCPUs (AMD EPYC)."]}